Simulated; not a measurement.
{"formula": "Ba(OH)Cl", "space_group": "Pnma", "property": "band gap", "method": {"name": "HSE06, without phonons or spin–orbit coupling, but for the values that name the coupling", "program": "dft"}, "structure": {"cell": {"a": 7.398, "b": 4.709, "c": 8.342}, "sites": [["Ba", "4c", 0.1886, 0.25, 0.1102], ["O", "4c", 0.3369, 0.25, 0.4281], ["H", "4c", 0.2106, 0.25, 0.4577], ["Cl", "4c", 0.493, 0.25, 0.8303]], "relaxed_in": "r²SCAN", "starting_structure": "a calculated one from the Materials Project"}, "values": {"band_gap_eV": 6.6, "gap_type": "direct", "valence_top_at": "Γ", "conduction_bottom_at": "Γ", "least_direct_gap_eV": 6.6, "band_gap_with_spin_orbit_eV": 6.58}, "ground_state": {"method": "r²SCAN", "program": "dft", "energy_above_hull_meV_per_atom": 0, "band_gap_eV": 5.65, "magnetic_order": "none"}, "notes_on_the_results": {"notes": ["The gap with spin–orbit coupling is HSE06's, less the 0.02 eV that the coupling takes from the gap in r²SCAN on this structure."], "on_the_method": {"known_error": "In our tests on 19 crystals other than halides to which it gave over 6 eV, HSE06 missed the measured gap, mostly an edge of absorption, by 0.65 eV on average, and was usually too narrow."}}, "run_times": {"this_property": ["HSE06 single point with band energies (16 atoms, 24 k-points, bands at 6 k-points): 16 s on 16 vCPUs (AMD EPYC).", "r²SCAN+SOC single point with band energies (16 atoms, 45 k-points, with a search for the band edges over many further k-points): 14 s on 16 vCPUs (AMD EPYC).", "Together these used 8.0 vCPU-minutes.", "Of these, the runs added for a study of the band edges with spin–orbit coupling (methods run: r²SCAN+SOC) used 3.7 vCPU-minutes.", "A calculation may also rest on runs that weren't added for it."]}}